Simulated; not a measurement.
{"formula": "Ba3Ga2Sn7", "space_group": "P2/m", "property": "optical response and colour of a metal", "method": {"name": "r²SCAN", "program": "dft", "known_error": "In our tests on 21 metals, its reflectance near 633 nm missed the measured one by 4 percentage points in the median, but by 19 to 28 in copper, TiN and AuAl₂, and in an earlier test by 38 in VN."}, "notes": ["The spectrum is that of independent particles, without local fields or spin–orbit coupling. The free electrons' damping isn't calculated, but taken as 0.1 eV. The transitions between bands are smeared by 0.1 eV, and their lifetimes, which would smooth peaks and dips, are left out.", "A reflectance is a flat surface's at normal incidence, and the colour is that of its mirror reflection in daylight. They and ε are means over polarisations. The film is free-standing and has that mean ε, and the sunlight is AM1.5G. The sphere is far smaller than the wavelength, and a value for a range is a mean over photon energy. The dip is the lowest clear local minimum from 390 to 750 nm, and its place is only rough.", "The lowest plasmon is taken as the first energy at which ε₁ rises through zero with an ε₂ under 2, or under 5 if that zero is sharp. The strongest peak of energy loss can lie far higher. Over 8 eV ε₁ often grazes zero, so the plasmon can be many eV wide, and another zero could have counted. Its energy hasn't been tested against measurement.", "The remaining notes are on the crystal's structure and ground state.", "r²SCAN puts grey tin, the reference for Sn, about 0.1 eV per atom too far below white tin, the metal (against the real difference in Mehl et al., arXiv:2010.07168). So a metal's formation energy can be about 0.1 eV too high for each Sn atom, as our fit to measured intermetallics also finds, with a wide scatter. That changes its energy above the hull only where elemental Sn is a competing phase."], "values": {"unscreened_plasma_energy_of_free_electrons_eV": 3.98, "least_unscreened_plasma_energy_over_polarisations_eV": 1.88, "polarisation_of_plasmon_and_onset": "in the direction in which the crystal conducts best", "lowest_plasmon_eV": 11.28, "interband_onset_eV": null, "reflectance_percent": {"450 nm": 56, "550 nm": 60, "633 nm": 60, "650 nm": 60}, "permittivity_at_633_nm": {"ε1": -5.2, "ε2": 21}, "dip_in_reflectance": {"wavelength_nm": 450, "reflectance_percent": 56}, "interband_ε2": {"0.5 eV": 58, "0.75 eV": 44, "1 eV": 42, "1.25 eV": 35, "1.5 eV": 27, "2 eV": 21, "3 eV": 15, "5 eV": 4.3}, "plasmonic_quality_−ε1/ε2_at_633_nm": 0.24, "colour_CIELAB": {"L*": 81, "a*": 0, "b*": 3, "C*": 3}, "sunlight_absorbed_by_an_opaque_piece_percent": 36, "daylight_through_a_10_nm_film_percent": 22, "width_of_hyperbolic_range_eV": 0.0, "absorption_of_a_small_sphere_in_water_um2_per_um3": {"400 to 700 nm": 15, "700 to 1350 nm": 4.5}, "mean_interband_ε2_from_800_to_2500_nm": 40}, "structure": {"cell": {"a": 4.975, "b": 5.025, "c": 14.884, "beta": 99.49}, "sites": [["Ba", "1a", 0, 0, 0], ["Ba", "2n", 0.318, 0.5, 0.636], ["Ga", "2m", 0.1319, 0, 0.2656], ["Sn", "1e", 0.5, 0.5, 0], ["Sn", "2m", 0.2252, 0, 0.45], ["Sn", "2m", 0.4147, 0, 0.8284], ["Sn", "2n", 0.0855, 0.5, 0.1699]], "relaxed_in": "r²SCAN", "starting_structure": "a calculated one from the Alexandria database"}, "ground_state": {"method": "r²SCAN", "program": "dft", "energy_above_hull_meV_per_atom": 119, "magnetic_order": "none"}, "notes_on_the_results": {"notes": ["The free electrons' plasma energy is 3.98 eV (4.7 along b, 4.7 along a and 1.9 perpendicular to the ab plane). The plasmon is given for light polarised in the direction in which the crystal conducts best. With the transitions between bands, the lowest plasmon lies at 11.28 eV, where that polarisation's ε₁ rises through zero and ε₂, with the free electrons' part, is 0.43.", "For light polarised in the direction in which the crystal conducts best, the ε₂ of the transitions between bands is already over 1 at 0.3 eV, the lowest energy that is looked at, so no onset is given. A clear window, in which it stays under 1 just above the plasmon, is looked for only where the plasmon lies under 5 eV.", "At 633 nm, depending on the polarisation, the reflectance runs from 58 to 61%, a contrast of 4 points by the unrounded values.", "The absorption of a small sphere of it in water has no strong, clear peak between 0.5 and 5 eV, but rises to 119 μm² per μm³ by 5 eV. The sphere's plasmon needs ε₁ near −3.5 and a small ε₂.", "From 0.3 eV, the lowest energy that is looked at, to 1.62 eV, ε₁ is negative for one polarisation and positive for another. But to count as hyperbolic it has to be larger in size than ε₂ in both, and no such range is 0.05 eV wide. Within that stretch it comes nearest at 0.52 eV, where ε is −69 + 62i along b and 29 + 57i perpendicular to the ab plane.", "The remaining notes are on the crystal's structure and ground state.", "The crystal's structure is within 0.1 Å of space group Cmmm."]}, "run_times": {"this_property": ["r²SCAN single point with independent-particle optics (12 atoms, 168 k-points, 194 bands, k·p interpolation between the k-points): 56 s on 16 vCPUs (AMD EPYC)."]}}